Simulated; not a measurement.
{"formula": "AgIn2AsSe2", "space_group": "I-4m2", "property": "effective masses", "method": {"name": "r²SCAN+rVV10 without spin–orbit coupling or phonons, as the bare bands' conductivity masses, averaged over each edge's carriers at 300 K", "program": "The DFT code and BoltzTraP2 26.3.1", "known_error": "Our tests don't cover masses that fail their checks, or that are from a gap under 0.1 eV."}, "notes": ["Carrier masses, by BoltzTraP2 on the DFT code's bands in r²SCAN+rVV10 without spin–orbit coupling, whose gap is 0.05 eV. They are averaged over the carriers in all of a band edge's valleys at 300 K, with one relaxation time. The figures in these notes are only a guide, and aren't given as values.", "The remaining notes are on the crystal's structure and ground state.", "r²SCAN+rVV10 puts Cu's and Ag's filled d levels too high, so such a compound's gap is typically 0.6 to 1.1 eV too narrow, and can close."], "caution": "Some of these results are doubtful; see the notes after them.", "values": {"electron_mass_mₑ": null, "hole_mass_mₑ": null}, "structure": {"cell": {"a": 4.247, "c": 18.492}, "sites": [["Ag", "2a", 0, 0, 0], ["In", "4e", 0, 0, 0.3327], ["As", "2c", 0, 0.5, 0.25], ["Se", "4f", 0, 0.5, 0.5841]], "relaxed_in": "r²SCAN+rVV10", "starting_structure": "a calculated one, made by putting other elements into a structure from the Materials Project or the Crystallography Open Database and relaxing it with the learned potential PET-OMat"}, "ground_state": {"method": "r²SCAN+rVV10", "program": "dft", "energy_above_hull_meV_per_atom": 15, "magnetic_order": "none"}, "notes_on_the_results": {"notes": ["Electrons, whose edge lies at Γ: 0.025 mₑ in the ab plane and 0.057 along c, with a harmonic mean of 0.031. Their density-of-states mass, with all bands and valleys, is 0.025 mₑ. At the edge's own wavevector, the next band lies 2.11 eV higher. Among the states within 0.1 eV of the edge, that vertical distance falls to about 2.02 eV.", "Holes, whose edge lies at Γ: 0.53 mₑ in the ab plane and 0.75 along c, with a harmonic mean of 0.59. Their density-of-states mass, with all bands and valleys, is 1.29 mₑ. Two bands meet at the edge.", "With a gap under 0.1 eV the masses are unsure, since a slight error in the levels could close it, or change a light mass greatly."]}, "run_times": {"this_property": ["r²SCAN+rVV10 single point with band energies (6 atoms, 243 k-points, bands at 48 k-points): 19 s on 4 vCPUs (Intel Xeon).", "r²SCAN+rVV10 single point with band energies, 5 runs (6 atoms, 243 k-points): from 9 s (bands at 183 k-points) to 13 s (bands at 251 k-points) on 16 vCPUs, summing to 53 s.", "BoltzTraP2, band interpolation and Boltzmann transport (6 atoms, 4 bands, 584 irreducible k-points): 22 s on 4 vCPUs (AMD EPYC).", "Together these used 17 vCPU-minutes."]}}